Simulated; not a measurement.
{"conductor": "Ta (bcc)", "boundary": "Σ17 (334)[1-10] symmetric tilt boundary", "disorientation_deg": 61.9, "series": ["The resistance of grain boundaries in Ta (bcc): symmetric tilt about [1-10]", "The resistance of the Σ17 (334)[1-10] symmetric tilt boundary in cubic conductors"], "method": "Landauer transmission at zero bias between two semi-infinite perfect crystals, from plane-wave PAW DFT in our DFT code, in r²SCAN, PBEsol, LAK (the meta-GGA of Lebeda, Aschebrock and Kümmel) and PBEsol+SOC (with spin–orbit coupling), all on one structure. The junction's potential comes from a slab of 196 atoms, with about 15 Å or more of each crystal, k-points that span 38 Å or more, a Gaussian smearing of 0.1 eV and no search for lower electronic states. Each crystal's potential comes from a bulk run of its own. The plane waves fade out smoothly around 330 eV in r²SCAN, 300 eV in PBEsol, 570 eV in LAK and 300 eV in PBEsol+SOC. The conductance per area, G, is averaged over the electrons' energies at 300 K, with the atoms at rest, and is summed over 134 inequivalent k-points in r²SCAN, which the program refined. With G₁ and G₂ the perfect crystals' ballistic conductances, the specific resistance is 1/G − (1/G₁ + 1/G₂)/2, a formula that takes the arriving electrons' directions to be randomised. 1 fΩ m² is 10⁻¹⁵ Ω m². In r²SCAN, PBEsol, LAK and PBEsol+SOC we left out the program's second self-consistent run, at 300 K and on refined k-points.", "structure_found_by": "The clean boundary is flat, ordered and at 0 K. 3,471 trials on interatomic potentials, ranked by the learned potential PET-MAD, proposed its forms. r²SCAN relaxed the best in a periodic bicrystal, whose boundaries are about 14 Å apart, and this is the lowest that ended soundly, or the simplest that ties with it. It was then set between two perfect crystals at r²SCAN's lattice, which were held at the offset of that bicrystal's grains, and r²SCAN relaxed the 26 Å between them again, in a slab with about 7 Å or more of each.", "tests": "On 15 ordered grain boundaries in 11 conductors, 25 Å of each crystal in the slab changed the resistance by at most 0.5%. Relaxing a region about 10 Å thicker around each of those boundaries changed its resistance by at most 2%. As a second code, SIESTA with TBtrans repeated 200 of our smaller ordered boundaries in PBEsol, on the same structures and by the same formula. Of those, 95 had a guest, and 183 were drawn at random. It gave no result on 2 more. Our DFT code's whole resistance differed from SIESTA's by a median 1.3%, and by at most 20%.", "lab_check": "This method missed its lab check. As a share of what measured polycrystals show for each boundary crossed, which is itself uncertain by up to twofold, the median resistance of clean coincidence boundaries was about 90% in Al, 20% in Cu and 20% in Ni. Against less certain measurements it was about 50% in Au and 80% in Mo. Aluminium's coherent twin resisted 9 times as much as in its one measurement, in each of two programs. Earlier studies by this method missed too, as real boundaries in bulk metals resisted more than the calculated ones.", "doubts": ["Some of these results are doubtful; see the notes after them."], "results": {"r²SCAN": {"specific_resistance_fOhm_m2": 0.657, "conductance_per_fOhm_m2": 0.8073, "perfect_crystal's_ballistic_conductance_per_fOhm_m2": 1.72, "percent_of_channels_reflected": 53.0, "program's_estimate_of_the_k_sum's_error_in_the_conductance_percent": 0.7}, "PBEsol": {"specific_resistance_fOhm_m2": 0.628, "conductance_per_fOhm_m2": 0.8373, "perfect_crystal's_ballistic_conductance_per_fOhm_m2": 1.77, "percent_of_channels_reflected": 52.6, "program's_estimate_of_the_k_sum's_error_in_the_conductance_percent": 0.7}, "LAK": {"specific_resistance_fOhm_m2": 0.714, "conductance_per_fOhm_m2": 0.7537, "perfect_crystal's_ballistic_conductance_per_fOhm_m2": 1.63, "percent_of_channels_reflected": 53.8, "program's_estimate_of_the_k_sum's_error_in_the_conductance_percent": 0.6}, "PBEsol+SOC": {"specific_resistance_fOhm_m2": 0.64, "conductance_per_fOhm_m2": 0.827, "perfect_crystal's_ballistic_conductance_per_fOhm_m2": 1.76, "percent_of_channels_reflected": 52.9, "program's_estimate_of_the_k_sum's_error_in_the_conductance_percent": 0.7}}, "range_across_methods_as_percent_of_their_mean": 13.0, "resistivity_that_one_such_boundary_across_a_line_every_10_nm_would_add_uOhm_cm": {"r²SCAN": 6.57, "PBEsol": 6.28, "LAK": 7.14, "PBEsol+SOC": 6.4}, "copper_calculated_likewise": {"boundary": "Σ5 (210)[001] symmetric tilt boundary", "specific_resistance_fOhm_m2": {"r²SCAN": 0.142, "PBEsol": 0.14, "LAK": 0.146}, "this_boundary's_over_that": {"r²SCAN": 4.6, "PBEsol": 4.5, "LAK": 4.9}}, "the_boundary": {"about": "In r²SCAN, for the clean boundary in the periodic bicrystal. A bond joins atoms within 3.99 Å. An atom is disturbed if its neighbours lie, as a root mean square, over a tenth of the shortest bond from their places in either grain. The grains are distorted even in their middles, so the bicrystal's two boundaries interact. ", "lattice_constants_A": [3.305, 3.305, 3.305], "energy_J_m2": 1.397, "excess_volume_A3_per_A2": 0.09, "repeat's_area_A2": 63.7, "the_boundary's_plane_is": "a glide plane", "disturbed_atoms_per_nm2": 31.4, "net_bonds_missing_per_nm2": 3.1, "shortest_distances_A": {"bicrystal": {"Ta–Ta": 2.52}, "bulk": {"Ta–Ta": 2.86}}}, "its_electrons": {"method": "r²SCAN", "percent_reflected_at_0.15_eV_below_the_Fermi_level_at_it_and_0.15_eV_above": [54, 53, 54], "least_and_most_Bader_charge_e": {"between_the_crystals": {"Ta": [-0.29, 0.18]}, "in_the_lower_crystal": {"Ta": -0.01}}}, "structure": {"repeat_in_the_plane_A": [[4.6737, 0.0, 0.0], [0.0, 13.6261, 0.0]], "lower_crystal": {"fills_the_heights_below_A": 0.614, "vectors_A": [[-4.6737, 0.0, 0.0], [2.3369, -6.8131, 0.0], [0.0, 2.8054, 0.5668]], "atoms_A": [["Ta", 1.168, 2.004, 6.565]]}, "atoms_between_A": [["Ta", 1.168, 1.195, 0.897], ["Ta", 3.505, 8.01, 0.891], ["Ta", 1.168, 3.995, 1.467], ["Ta", 3.505, 10.818, 1.458], ["Ta", 1.168, 6.808, 2.016], ["Ta", 3.505, 0.0, 2.031], ["Ta", 1.168, 9.621, 2.598], ["Ta", 3.505, 2.793, 2.618], ["Ta", 1.168, 12.432, 3.172], ["Ta", 3.505, 5.596, 3.153], ["Ta", 1.168, 1.597, 3.77], ["Ta", 3.505, 8.409, 3.728], ["Ta", 1.168, 4.389, 4.303], ["Ta", 3.505, 11.22, 4.287], ["Ta", 1.168, 7.2, 4.837], ["Ta", 3.505, 0.401, 4.886], ["Ta", 1.168, 10.007, 5.416], ["Ta", 3.505, 3.18, 5.466], ["Ta", 1.168, 12.84, 6.015], ["Ta", 3.505, 5.999, 5.961], ["Ta", 1.168, 1.979, 6.628], ["Ta", 3.505, 8.791, 6.552], ["Ta", 1.168, 4.791, 7.109], ["Ta", 3.505, 11.619, 7.057], ["Ta", 1.168, 7.584, 7.668], ["Ta", 3.505, 0.798, 7.793], ["Ta", 3.505, 3.577, 8.295], ["Ta", 1.168, 10.389, 8.24], ["Ta", 3.505, 6.41, 8.781], ["Ta", 1.168, 13.267, 8.935], ["Ta", 3.505, 9.149, 9.406], ["Ta", 1.168, 2.399, 9.484], ["Ta", 3.505, 11.94, 9.686], ["Ta", 1.168, 5.215, 9.896], ["Ta", 1.168, 8.001, 10.543], ["Ta", 3.505, 1.212, 10.692], ["Ta", 1.168, 10.794, 10.989], ["Ta", 3.505, 4.034, 11.038], ["Ta", 3.505, 6.845, 11.661], ["Ta", 3.505, 12.362, 12.182], ["Ta", 1.168, 2.94, 12.281], ["Ta", 3.505, 9.533, 12.279], ["Ta", 1.168, 0.267, 12.552], ["Ta", 1.168, 5.695, 12.637], ["Ta", 1.168, 8.377, 13.633], ["Ta", 1.168, 11.19, 13.656], ["Ta", 3.505, 4.377, 13.738], ["Ta", 3.505, 1.564, 13.761], ["Ta", 3.505, 12.508, 14.756], ["Ta", 3.505, 7.08, 14.841], ["Ta", 1.168, 2.719, 15.114], ["Ta", 3.505, 9.753, 15.113], ["Ta", 1.168, 5.549, 15.212], ["Ta", 1.168, 0.032, 15.732], ["Ta", 1.168, 10.847, 16.355], ["Ta", 3.505, 3.981, 16.405], ["Ta", 1.168, 8.025, 16.702], ["Ta", 3.505, 1.188, 16.851], ["Ta", 3.505, 12.028, 17.498], ["Ta", 1.168, 5.127, 17.708], ["Ta", 3.505, 9.212, 17.91], ["Ta", 1.168, 2.336, 17.987], ["Ta", 3.505, 6.453, 18.459], ["Ta", 1.168, 13.223, 18.613], ["Ta", 1.168, 10.39, 19.098], ["Ta", 3.505, 3.576, 19.154], ["Ta", 1.168, 7.611, 19.601], ["Ta", 3.505, 0.77, 19.725], ["Ta", 1.168, 4.806, 20.337], ["Ta", 3.505, 11.604, 20.284], ["Ta", 3.505, 8.792, 20.766], ["Ta", 1.168, 1.978, 20.841], ["Ta", 3.505, 6.027, 21.378], ["Ta", 1.168, 12.812, 21.432], ["Ta", 3.505, 3.194, 21.977], ["Ta", 1.168, 9.993, 21.927], ["Ta", 3.505, 0.387, 22.557], ["Ta", 1.168, 7.214, 22.507], ["Ta", 3.505, 11.202, 23.091], ["Ta", 1.168, 4.407, 23.106], ["Ta", 3.505, 8.41, 23.624], ["Ta", 1.168, 1.596, 23.666], ["Ta", 3.505, 5.619, 24.221], ["Ta", 1.168, 12.409, 24.24], ["Ta", 3.505, 2.808, 24.796], ["Ta", 1.168, 9.606, 24.776], ["Ta", 3.505, -0.005, 25.377], ["Ta", 1.168, 6.813, 25.363], ["Ta", 3.505, 10.808, 25.926], ["Ta", 1.168, 4.005, 25.936], ["Ta", 3.505, 8.008, 26.497], ["Ta", 1.168, 1.197, 26.503]], "upper_crystal": {"fills_the_heights_above_A": 26.78, "vectors_A": [[4.6737, 0.0, 0.0], [-2.3369, 6.8131, 0.0], [0.0, -2.8054, 0.5668]], "atoms_A": [["Ta", 3.505, 11.622, 20.262]]}}, "notes_on_the_results": {"doubts": ["Its disturbed atoms lie in separate layers, or spread over more than 9 Å, so it may include a fault beside the named boundary, and its values are those of the whole.", "A lower candidate was set aside, since its grains had distorted to their middles or its relaxation hadn't ended.", "In the transmission's longer slab r²SCAN leaves a force of 0.13 eV/Å on a relaxed atom."]}, "run_times": ["r²SCAN relaxation between two leads, in our DFT code (140 atoms): 21 s on one H100.", "r²SCAN transmission in our DFT code (196 atoms): 151 s on one H100.", "PBEsol transmission in our DFT code (196 atoms): 155 s on one H100.", "LAK transmission in our DFT code (196 atoms): 191 s on one H100.", "PBEsol+SOC transmission in our DFT code (196 atoms): 990 s on one H100."]}